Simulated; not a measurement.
{"material": "PtSSe on MoSTe", "family": "stacked monolayers of transition-metal dichalcogenides", "design": {"first": "MoSTe", "second": "PtSSe"}, "what": "The band offsets of one monolayer on another. The barrier for an electron is the second sheet's conduction edge less the first's, and for a hole the first's valence edge less the second's. Where a sheet's two faces are of different elements, the one named last faces the other sheet. A polar sheet's free structure may be given either way up. No sheet's stability was tested. Structures are Cartesian, in Å.", "method": "Each free sheet is relaxed in r²SCAN+rVV10 within its structure type, after a rough relaxation in PBEsol. Its band edges against the vacuum are HSE06's, with r²SCAN's shift by spin–orbit coupling. A slightly strained common cell, relaxed in r²SCAN+rVV10, adds the dipole that joining makes. It stands for a twisted or incommensurate stack, on which the spacing and binding depend. The sheets' mixing of states and screening of each other are left out, as are excitons, and an alloy is one ordered cell. All is in VASP, without spin polarisation.", "check_against_measurements": {"summary": "Five measured barriers for electrons, all between dichalcogenides of Mo, W or Pt, were missed by 0.07 eV on average, and the difference between two that share a sheet by 0.13 eV, against 0.29 for predicting no change. Three are differences of excitons' energies that neglect their binding, so are probably too small (Baranowski 2017, Catanzaro 2023, Zhao 2024), one is converted from a valence offset (Li 2021, with Goryca 2019's gaps), and the only one from tunnelling spectra was missed by 0.26 eV (Zhang 2025). No polar sheet, no sheet of Zr, Hf or Pd, and no gap or binding energy was checked.", "properties": {"barrier for electrons": {"bar": "missed, with only five measured junctions and four independent changes, where it asks for six of each (their error in a change was 0.13 eV, against 0.29 for predicting none)", "least_change_taken_as_resolved": "0.3 eV"}}, "failed": {"barrier for holes": "an error in a change of 1.12 eV, against a bar of 0.35 and 1.07 for predicting no change, mostly through three doubtful measurements among nine"}}, "first": {"name": "MoSTe", "formula": "MoTeS", "structure_type": "trigonal prisms, like MoS₂", "edges_against_the_facing_vacuum_eV": {"r2SCAN": {"valence": -4.525, "conduction": -3.407}, "HSE06": {"valence": -4.752, "conduction": -3.243}, "HSE06_with_spin_orbit_shift": {"valence": -4.738, "conduction": -3.248}}, "edges_in_this_cell's_zone": ["0.06 Å⁻¹ from Γ", "K"], "gap_eV": 1.49, "least_direct_gap_eV": 1.747, "vacuum_rise_from_far_to_facing_side_eV": -1.564, "before_relaxing": {"symbols": ["S", "Mo", "Te"], "cell": [[3.1571, 0.0, 0.0], [-1.57855, 2.734129, 0.0], [0.0, 0.0, 17.622371]], "positions": [[-0.0, 1.822753, 7.0], [0.0, 0.0, 8.576602], [-0.0, 1.822753, 10.622371]]}, "relaxed": {"symbols": ["S", "Mo", "Te"], "cell": [[3.353592, 0.0, 0.0], [-1.676796, 2.904296, 0.0], [0.0, 0.0, 17.358721]], "positions": [[-0.0, 1.936197, 7.0], [-0.0, 0.0, 8.468787], [-0.0, 1.936197, 10.358721]]}}, "second": {"name": "PtSSe", "formula": "PtSeS", "structure_type": "octahedra, like CdI₂", "edges_against_the_facing_vacuum_eV": {"r2SCAN": {"valence": -5.9, "conduction": -4.115}, "HSE06": {"valence": -6.179, "conduction": -3.911}, "HSE06_with_spin_orbit_shift": {"valence": -6.042, "conduction": -3.931}}, "edges_in_this_cell's_zone": ["Γ", "0.45 Å⁻¹ from Γ"], "gap_eV": 2.111, "least_direct_gap_eV": 2.29, "vacuum_rise_from_far_to_facing_side_eV": -0.744, "before_relaxing": {"symbols": ["S", "Pt", "Se"], "cell": [[3.4463, 0.0, 0.0], [-1.72315, 2.984583, 0.0], [0.0, 0.0, 16.970596]], "positions": [[-0.0, 1.989722, 7.0], [0.0, 0.0, 8.359818], [1.72315, 0.994861, 9.970596]]}, "relaxed": {"symbols": ["S", "Pt", "Se"], "cell": [[3.606292, 0.0, 0.0], [-1.803146, 3.12314, 0.0], [0.0, 0.0, 16.576884]], "positions": [[-0.0, 2.082093, 7.0], [-0.0, 0.0, 8.224162], [1.803146, 1.041047, 9.576884]]}}, "alignment": "type II, with electrons in PtSSe and holes in MoSTe, 0.92 eV apart", "barriers_from_first_into_second_eV": {"electron": -0.567, "hole": 1.189}, "stack": {"principal_strains": [[0.0167, 0.0167], [-0.0159, -0.0159]], "spacing_A": 3.737, "rigid_binding_meV_per_A2": 16.14, "rise_of_second_sheet_by_the_dipole_eV": 0.115, "before_relaxing": {"symbols": ["S", "Mo", "Te", "S", "Mo", "Te", "S", "Mo", "Te", "S", "Mo", "Te", "S", "Mo", "Te", "S", "Mo", "Te", "S", "Mo", "Te", "S", "Mo", "Te", "S", "Mo", "Te", "S", "Mo", "Te", "S", "Mo", "Te", "S", "Mo", "Te", "S", "Mo", "Te", "S", "Pt", "Se", "S", "Pt", "Se", "S", "Pt", "Se", "S", "Pt", "Se", "S", "Pt", "Se", "S", "Pt", "Se", "S", "Pt", "Se", "S", "Pt", "Se", "S", "Pt", "Se", "S", "Pt", "Se", "S", "Pt", "Se", "S", "Pt", "Se"], "cell": [[12.29369, 0.0, 0.0], [-6.146846, 10.646647, 0.0], [0.0, 0.0, 23.364605]], "positions": [[-1.418504, 8.46272, 7.0], [-2.837006, 9.827675, 8.468787], [-1.418504, 8.46272, 10.358721], [1.891336, 7.643747, 7.0], [0.472833, 9.008702, 8.468787], [1.891336, 7.643747, 10.358721], [5.201176, 6.824774, 7.0], [3.782673, 8.189729, 8.468787], [5.201176, 6.824774, 10.358721], [8.511015, 6.005801, 7.0], [7.092513, 7.370756, 8.468787], [8.511015, 6.005801, 10.358721], [-0.472835, 5.186828, 7.0], [-1.891338, 6.551783, 8.468787], [-0.472835, 5.186828, 10.358721], [2.837005, 4.367856, 7.0], [1.418502, 5.73281, 8.468787], [2.837005, 4.367856, 10.358721], [6.146844, 3.548883, 7.0], [4.728342, 4.913837, 8.468787], [6.146844, 3.548883, 10.358721], [9.456684, 2.72991, 7.0], [8.038182, 4.094864, 8.468787], [9.456684, 2.72991, 10.358721], [0.472834, 1.910937, 7.0], [-0.945669, 3.275892, 8.468787], [0.472834, 1.910937, 10.358721], [3.782674, 1.091964, 7.0], [2.364171, 2.456919, 8.468787], [3.782674, 1.091964, 10.358721], [7.092513, 0.272991, 7.0], [5.674011, 1.637946, 8.468787], [7.092513, 0.272991, 10.358721], [4.255507, 10.100666, 7.0], [8.98385, 0.818973, 8.468787], [4.255507, 10.100666, 10.358721], [-4.728343, 9.281693, 7.0], [0.0, 0.0, 8.468787], [-4.728343, 9.281693, 10.358721], [8.505794, 0.17, 16.364605], [9.530267, 1.944441, 15.140443], [7.481319, 1.944441, 13.787721], [5.432371, 5.493324, 16.364605], [6.456844, 7.267765, 15.140443], [4.407896, 7.267765, 13.787721], [5.432371, 1.944442, 16.364605], [6.456845, 3.718882, 15.140443], [4.407896, 3.718882, 13.787721], [-0.714475, 9.042206, 16.364605], [6.456845, 0.17, 15.140443], [4.407897, 0.17, 13.787721], [2.358948, 7.267765, 16.364605], [3.383422, 9.042206, 15.140443], [1.334473, 9.042206, 13.787721], [2.358948, 3.718883, 16.364605], [3.383422, 5.493324, 15.140443], [1.334474, 5.493323, 13.787721], [2.358949, 0.17, 16.364605], [3.383422, 1.944441, 15.140443], [1.334474, 1.944441, 13.787721], [-0.714474, 5.493324, 16.364605], [0.309999, 7.267765, 15.140443], [-1.738949, 7.267765, 13.787721], [-0.714474, 1.944442, 16.364605], [0.31, 3.718882, 15.140443], [-1.738949, 3.718882, 13.787721], [5.43237, 9.042206, 16.364605], [0.31, 0.17, 15.140443], [10.554742, 0.17, 13.787721], [-3.787897, 7.267765, 16.364605], [-2.763423, 9.042206, 15.140443], [-4.812372, 9.042206, 13.787721], [8.505793, 3.718883, 16.364605], [-2.763423, 5.493324, 15.140443], [7.481319, 5.493323, 13.787721]]}, "relaxed": {"symbols": ["S", "Mo", "Te", "S", "Mo", "Te", "S", "Mo", "Te", "S", "Mo", "Te", "S", "Mo", "Te", "S", "Mo", "Te", "S", "Mo", "Te", "S", "Mo", "Te", "S", "Mo", "Te", "S", "Mo", "Te", "S", "Mo", "Te", "S", "Mo", "Te", "S", "Mo", "Te", "S", "Pt", "Se", "S", "Pt", "Se", "S", "Pt", "Se", "S", "Pt", "Se", "S", "Pt", "Se", "S", "Pt", "Se", "S", "Pt", "Se", "S", "Pt", "Se", "S", "Pt", "Se", "S", "Pt", "Se", "S", "Pt", "Se", "S", "Pt", "Se"], "cell": [[12.29369, 0.0, 0.0], [-6.146846, 10.646647, 0.0], [0.0, 0.0, 23.69778]], "positions": [[-1.41746, 8.462281, 7.001267], [-2.836292, 9.828917, 8.450536], [-1.417085, 8.466016, 10.320682], [1.890286, 7.643329, 7.001484], [0.473262, 9.008746, 8.45275], [1.892365, 7.640898, 10.322598], [5.20188, 6.824483, 7.001173], [3.782771, 8.188234, 8.450938], [5.205131, 6.822839, 10.317984], [8.510969, 6.00581, 7.001747], [7.093585, 7.370518, 8.450263], [8.515058, 6.008008, 10.32019], [-0.472749, 5.187955, 7.001604], [-1.89041, 6.552426, 8.452199], [-0.473302, 5.18776, 10.32369], [2.837118, 4.367614, 7.002083], [1.418382, 5.732617, 8.452729], [2.835681, 4.368126, 10.323208], [6.147014, 3.548805, 7.002908], [4.728803, 4.912987, 8.452667], [6.148051, 3.54945, 10.323902], [9.456125, 2.729432, 7.001523], [8.038335, 4.094801, 8.453242], [9.455726, 2.728192, 10.322789], [0.472591, 1.910603, 7.000628], [-0.946805, 3.276309, 8.452017], [0.468098, 1.911166, 10.317421], [3.782662, 1.09276, 7.001291], [2.363264, 2.457633, 8.451843], [3.779731, 1.09553, 10.320086], [7.09267, 0.273256, 7.001942], [5.674144, 1.638561, 8.453461], [7.091814, 0.271788, 10.323417], [4.255645, 10.100803, 7.000305], [8.983203, 0.818437, 8.452458], [4.254632, 10.095708, 10.316149], [-4.728564, 9.282015, 7.0], [-0.000787, 6.5e-05, 8.449382], [-4.727477, 9.283728, 10.312338], [8.505787, 0.171107, 16.696103], [9.530228, 1.945285, 15.446755], [7.481047, 1.945299, 14.054727], [5.431943, 5.492671, 16.696043], [6.456121, 7.266983, 15.447526], [4.404298, 7.269375, 14.059402], [5.433356, 1.944682, 16.69778], [6.456297, 3.718921, 15.446571], [4.40901, 3.718647, 14.055444], [-0.714189, 9.041685, 16.696656], [6.456943, 0.16966, 15.447012], [4.410496, 0.167758, 14.057945], [2.359126, 7.268312, 16.696563], [3.382684, 9.042347, 15.446517], [1.333088, 9.044643, 14.055611], [2.359141, 3.717918, 16.696547], [3.382266, 5.49291, 15.446059], [1.335258, 5.493883, 14.054537], [2.359852, 0.17002, 16.695749], [3.38371, 1.94422, 15.446637], [1.339274, 1.944673, 14.05977], [-0.714637, 5.493549, 16.695233], [0.310118, 7.267264, 15.444435], [-1.74014, 7.263999, 14.056627], [-0.714301, 1.945372, 16.69694], [0.309837, 3.719764, 15.445301], [-1.738159, 3.719415, 14.055783], [5.431876, 9.041769, 16.696672], [0.309861, 0.170404, 15.448448], [10.554894, 0.17411, 14.060911], [-3.78802, 7.267645, 16.696932], [-2.762686, 9.04167, 15.446996], [-4.812746, 9.040479, 14.063934], [8.504946, 3.718325, 16.697239], [-2.763582, 5.493224, 15.446393], [7.478476, 5.490542, 14.057708]]}}, "run_times": ["r²SCAN+rVV10 relaxation of a free sheet in VASP, on 10×10 k-points (3 atoms): 472 s on 16 vCPUs (Intel Xeon).", "r²SCAN and HSE06 bands of a free sheet in VASP, on 18×18 k-points, 2 runs (3 atoms): 262 to 274 s each on 16 vCPUs (AMD EPYC, Intel Xeon).", "r²SCAN bands of a free sheet with spin–orbit coupling in VASP, on 36×36 k-points, 2 runs (3 atoms): 374 to 470 s each on 16 vCPUs (Intel Xeon).", "r²SCAN+rVV10 relaxation of a free sheet in VASP, on 9×9 k-points (3 atoms): 334 s on 16 vCPUs (Intel Xeon).", "r²SCAN+rVV10 search for the stack's spacing in VASP, on 2×2 k-points (75 atoms): 2,508 s on 60 vCPUs (AMD EPYC).", "r²SCAN+rVV10 relaxation of the stack in VASP, on 2×2 k-points (75 atoms): 1,831 s on 60 vCPUs (Intel Xeon).", "r²SCAN+rVV10 energy and dipole of the stack in VASP, on 2×2 k-points (75 atoms): 915 s on 60 vCPUs (AMD EPYC).", "r²SCAN+rVV10 energy and dipole of the stack's lower sheet in VASP, on 2×2 k-points (39 atoms): 611 s on 60 vCPUs (Intel Xeon).", "r²SCAN+rVV10 energy and dipole of the stack's upper sheet in VASP, on 2×2 k-points (36 atoms): 141 s on 60 vCPUs (AMD EPYC)."]}